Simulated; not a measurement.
{"fragment": "TiI4", "formula": "TiI4", "covered_by": "Ti*, 25 in the cell, or 17.9 a nm²", "face": "Al₃Ti(110)", "about": "Part of a network of reactions for the thermal atomic layer deposition of Al3Ti on itself. The slab was cut from the crystal at rev-vdW-DF2's lattice (a = 3.833, c = 8.610 Å), and is 8.1 Å thick, with its lowest 57% of atoms held and Al outermost. In rev-vdW-DF2 it had the lowest surface energy of 23 endings of 9 low-index faces that aren't polar, each in its smallest cell, at chemical potentials midway between those of the film's equilibria with its two neighbouring solids. In rev-vdW-DF2's tests of this slab with Cl, CO and an adatom, a finer k-mesh than the energies' moved an energy of adsorption by up to 0.03 eV (1.9%), a wider cell (where the site was the same) by 0.007 eV (0.5%), and more held layers by 0.07 eV (4.5%), where the percentages are of those energies' mean size.", "method": "Plane-wave PAW DFT in our DFT code. rev-vdW-DF2 made the structures and vibrations, from starts that learned potentials proposed, and r²SCAN+rVV10, optB88-vdW and RPBE are single points on those structures. optB88-vdW is close kin to rev-vdW-DF2, so their agreement shows little. RPBE has no dispersion, so it binds large fragments too weakly, to the slab and to each other. A star marks what is adsorbed. Energies are electronic, with no zero-point energy unless they say so. PET-MAD ran with D3 dispersion. The slab is Al66Ti18, with its lowest 48 atoms held, in a cell of 1.40 nm² by 27.5 Å, with a dipole correction. Its k-mesh is 2×2 shifted for structures and 3×3 shifted for energies, which are extrapolated from a Gaussian smearing of 0.2 eV. Each energy had a search for lower electronic states. rev-vdW-DF2's also tested for a magnet, and the other methods have spin only where it found one. But r²SCAN+rVV10, which favours magnets, was tried with spin on this layer in any case. In a bond or a structure the slab's atoms are marked (s) and the layer's (l), and z is from the slab's highest atom under the layer alone. Atoms count as bonded within 1.22 times the sum of their covalent radii plus 0.1 Å, and hollows of different stacking aren't told apart. Wavenumbers are with the slab held still, so by the reduced mass the stretch of a bond to one of its atoms is too low, by up to about half where that atom is much the lighter. The layer is held still too, so the stretch of a heavy atom's bond to one of its light atoms can be several times too low. The layer serves as the surface. Its atoms stay near their places in the lowest arrangement found in which all touch the slab, and none of the slab's moves by over about 1.8 Å. Each energy is taken against that layer alone. Whatever the equation names is added to the whole layer. Whether such a layer would form, or last at a process's temperature, isn't tested here.", "the_layer_alone_in_rev-vdW-DF2": {"copies_by_their_bonds": {"Ti to 1 Al": 11, "Ti to 4 Al and 1 Ti": 6, "Ti to 5 Al": 6, "Ti to 2 Al": 2}, "contacts_of_bonding_length_between_copies": {"Ti–Ti": 77}, "it_rebuilds_the_face": "It moves atoms of the slab by up to about 1.1 Å."}, "known_errors": ["Against 9 binding energies of H, O and small molecules on Ru, Rh and Ir, derived from measurements, the mean absolute error was 0.33 eV (29% of the mean size) in rev-vdW-DF2, 0.49 (43%) in r²SCAN+rVV10, 0.33 (29%) in optB88-vdW and 0.29 (25%) in RPBE. In rev-vdW-DF2, all of them were too strong. RPBE's error is mostly that of NH₃ and two alkanes, which it binds too weakly or not at all. In rev-vdW-DF2, 7 differences between them of over 0.2 eV (0.61 on average) were 25% off, and 100% had the right sign. So rev-vdW-DF2 missed our pass mark (0.2 eV and 25%, with differences under 50% off and 85% right in sign). Trends between faces are barely tested. No measured case had a halogen, a precursor or a large ligand, or was on Mo or a compound.", "In all 26 whole reactions that were checked against tabulated enthalpies (of metal halides, carbonyls and RuO₄), all four methods put the way from the gaseous precursor to the film too far uphill, by a mean 1.6 to 1.9 eV a molecule (47% to 57% of the mean size). Their spread doesn't show this error, and how it's shared among the steps is unknown.", "That check is of clean faces. Among spectators only two values were checked, water's binding among O on Ru and CO's barrier to burning among O on Rh (with 0.44 of a layer, against the measured 0.5), and the mean absolute error was 0.18 eV (20% of the mean size) in rev-vdW-DF2, 0.33 (37%) in r²SCAN+rVV10, 0.18 (21%) in optB88-vdW and 0.27 (30%) in RPBE. These are too few for a pass.", "A lower arrangement may exist. A fragment that is no step's reactant has seldom had such a start.", "Of 161 random states and tops on covered faces, a search twice as long from another seed found one lower by over 0.1 eV for 29 (18%), by 1.12 eV at most, and only a higher one for 25. It found one for 1 of the 2 that had none.", "In 14 random cases with no spin in the narrower cells, VASP's r²SCAN+rVV10 gave the saddles' heights over their two ends within 0.008 eV of this program's on average (1.0% of their mean size), and 0.04 eV at worst."], "search": "The learned potential PET-MAD relaxed 112 starts, and then 96 changes to the lowest. The starts brought the free molecule down onto the layer, and as that could bond its centre to the surface, 72 more were docked. Another learned potential relaxed the lowest again, with more starts. DFT relaxed 4 of the proposed structures.", "reaction": "TiI4(g) → TiI4*", "its_energy_eV": {"covered": {"rev-vdW-DF2": -7.1, "r²SCAN+rVV10": -7.64, "optB88-vdW": -7.04, "RPBE": -5.01, "range": "2.63 eV, 39% of their mean size (0.60 eV without RPBE)", "signs": "agree"}, "clean": {"rev-vdW-DF2": -2.44, "r²SCAN+rVV10": -2.67, "optB88-vdW": -2.42, "RPBE": -1.05}}, "rise_from_the_clean_face_eV": {"rev-vdW-DF2": -4.66, "r²SCAN+rVV10": -4.97, "optB88-vdW": -4.62, "RPBE": -3.96, "range": "1.01 eV, 22% of their mean size (0.35 eV without RPBE)", "signs": "agree"}, "in_rev-vdW-DF2": {"bonded": "Ti to 5 Ti; I to 3 Ti (×3); I to 4 Ti", "bonded_on_the_clean_face": "Ti to 4 Al and 1 Ti; I to 1 Al (×4)", "bonds_to_the_slab_Å": {"Ti1–Ti(l)": [2.52, 2.69, 2.71, 3.02, 3.03], "I2–Ti(l)": [2.9, 2.99, 3.0], "I3–Ti(l)": [2.9, 2.99, 3.01, 3.36], "I4–Ti(l)": [2.86, 2.97, 2.98], "I5–Ti(l)": [2.87, 2.97, 2.98]}, "own_bonds_Å": {"Ti1–I2": 2.92, "Ti1–I3": 2.91, "Ti1–I4": 3.31, "Ti1–I5": 3.33}, "bader_charge_e": "not given, as its basins were doubtful", "work_function_eV": {"the_layer_alone": 3.64, "with_it": 3.77}, "moment_of_the_cell_μB": 3.36, "wavenumbers_cm-1": "39 40 44 45 56 61 61 71 89 91 107 107 144 174 186", "structure_Å": "Ti1 0.00 0.00 2.87; I2 2.84 0.40 3.39; I3 -2.84 -0.38 3.39; I4 0.34 -2.90 4.43; I5 -0.34 2.92 4.43; Ti(l) -0.01 0.02 0.35; Ti(l) -1.34 -2.57 2.00; Ti(l) 1.32 2.57 2.00; Ti(l) -1.28 2.15 1.83; Ti(l) 1.24 -2.15 1.82; Ti(l) 4.08 2.74 1.97; Ti(l) 2.72 -0.11 0.54; Ti(l) -2.75 0.13 0.53; Ti(l) -4.10 -2.72 1.97; Ti(l) 1.21 -4.99 2.48; Ti(l) -1.21 4.99 2.48"}, "doubts": ["Some of these results are doubtful; see the notes after them."], "notes_on_the_results": {"doubts": ["TiI4* has a moment in r²SCAN+rVV10 that differs from rev-vdW-DF2's by over 2 μB, so that energy may include the slab's own magnetism.", "TiI4* had the program's warning on its electronic state: lower energy magnetic state.", "On PET-MAD 111 of 112 starts of TiI4* broke up, so it may split as it lands. Its state is only the lowest that stayed whole.", "TiI4* on the clean face has a moment in r²SCAN+rVV10 that differs from rev-vdW-DF2's by over 2 μB, so that energy may include the slab's own magnetism.", "The layer alone had the program's warning on its electronic state: changed order."]}, "run_times": ["a search for a fragment's layers with the learned potential PET-MAD (114 atoms): 2,484 s on 16 vCPUs (AMD EPYC).", "anneals by molecular dynamics, and relaxations with a learned potential, and not DFT (109 atoms): 107 s on one shared H100.", "relaxations with a learned potential, and not DFT, 2 runs (109 to 114 atoms): 1 to 35 s each on one shared H100.", "rev-vdW-DF2 relaxation of a slab in our DFT code, 7 runs (109 to 114 atoms): 195 to 1,835 s each on 16 vCPUs (AMD EPYC, Intel Xeon).", "rev-vdW-DF2 single point on a slab in our DFT code, with a search for lower electronic states, 3 runs (109 atoms): 36 to 718 s each on 16 vCPUs (AMD EPYC, Intel Xeon).", "a search for a fragment's poses with the learned potential PET-MAD (114 atoms): 2,608 s on 16 vCPUs (Intel Xeon).", "r²SCAN+rVV10 single point on a slab in our DFT code, with a search for lower electronic states (109 atoms): 441 s on 16 vCPUs (Intel Xeon).", "optB88-vdW single point on a slab in our DFT code, with a search for lower electronic states (109 atoms): 60 s on 16 vCPUs (AMD EPYC).", "RPBE single point on a slab in our DFT code, with a search for lower electronic states (109 atoms): 184 s on 16 vCPUs (Intel Xeon).", "r²SCAN+rVV10 single point on a slab in our DFT code, with a search for lower electronic states, 2 runs (109 to 114 atoms): 1,233 to 2,015 s each on 32 vCPUs (AMD EPYC).", "rev-vdW-DF2 single point on a slab in our DFT code, with a search for lower electronic states, 2 runs (114 atoms): 211 to 693 s each on 32 vCPUs (AMD EPYC, Intel Xeon).", "rev-vdW-DF2 force constants of an adsorbate by finite differences in our DFT code (114 atoms): 1,468 s on 16 vCPUs (Intel Xeon).", "optB88-vdW single point on a slab in our DFT code, with a search for lower electronic states (114 atoms): 478 s on 32 vCPUs (Intel Xeon).", "RPBE single point on a slab in our DFT code, with a search for lower electronic states (114 atoms): 340 s on 32 vCPUs (AMD EPYC)."]}